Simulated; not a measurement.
{"formula": "C6H10N8O12Sr", "space_group": "C2/c", "property": "relaxed structure and formation energy", "method": {"name": "r²SCAN+rVV10", "program": "dft", "known_error": "On molecular and organic crystals with hydrogen in our tests, none with a Hubbard U, it put 14 formation energies 0.1 eV per atom below their measured enthalpies, and made volumes 5% too small, on average. Its competing phases and elements may have used any of our builds. Put on one zero, their energies agreed within 0.13 meV per atom in nine of ten, but about one magnetic run in fifty ended in another state."}, "notes": ["The hull is built from a list of measured and predicted phases of these elements, in the same method. Most of those were relaxed by a learned potential and then loosely by DFT, which in a few left the potential's cell as it was.", "The formation energy leaves out zero-point energy, which matters with so much hydrogen.", "An organic compound can lie far above the hull and still keep, since its bonds change only over high barriers.", "The groups are judged by their atoms' distances, and leave out bonds to metals.", "A label such as C1 counts that element's sites, in the structure's order.", "The formation energy is relative to fcc Sr (ferromagnetic in r²SCAN+rVV10, unlike the real metal; the moments lower that metal by about 8 meV per Sr atom), graphite, O₂ molecules, N₂ molecules and H₂ molecules.", "Our list of phases has no other structure of this formula, so none was compared.", "The gap in r²SCAN+rVV10 is typically 20 to 30% too narrow, by our tests."], "values": {"formation_energy_eV_per_atom": -0.569, "energy_above_hull_meV_per_atom": 471, "cohesive_energy_eV_per_atom": 4.46, "band_gap_eV": 2.23, "gap_is_direct": false, "least_direct_gap_eV": 2.26, "density_g_per_cm3": 2.19, "volume_Å3_per_atom": 9.7, "magnetic_order": "none", "covalent_groups_of_non_metals_per_formula_unit": {"C3HN4O4": 2, "H2O": 4}, "dimensions_of_bonding": 2, "is_polar": false, "nearest_neighbours_Å": {"O–H": 0.97, "C–H": 1.08, "O–N": 1.22, "C–N": 1.33, "Sr–O": 2.63}, "neighbours": {"Sr": "8 O (6 at 2.63 to 2.70 and 2 at 3.21 Å) and 2 N at 2.71 Å", "C1": "3 N (1 at 1.33, 1 at 1.35 and 1 at 1.42 Å)", "C2": "2 N at 1.34 and 1.41 Å and 1 C at 1.40 Å", "C3": "1 H at 1.08 Å, 1 N at 1.34 Å and 1 C at 1.40 Å (N–C–C 107°)", "O1 and O3": "2 H at 0.97 to 0.99 Å (105 to 106° apart) and 1 Sr at 2.63 to 2.67 Å", "O2 and O6": "1 N at 1.22 to 1.23 Å", "O4": "1 N at 1.23 Å and 1 Sr at 3.21 Å", "O5": "1 N at 1.25 Å and 1 Sr at 2.70 Å", "N1 and N3": "2 O at 1.22 to 1.25 Å (124° apart) and 1 C at 1.41 to 1.42 Å", "N2": "2 C at 1.34 and 1.35 Å (103° apart) and 1 Sr at 2.71 Å", "N4": "2 C at 1.33 and 1.34 Å (101° apart)", "H1": "1 O at 0.98 Å, facing 1 O at 1.78 Å (O–H···O 164°)", "H2": "1 O at 0.97 Å, facing 1 O at 2.19 Å (O–H···O 170°)", "H3": "1 O at 0.97 Å, facing 1 O at 2.32 Å (O–H···O 111°)", "H4": "1 O at 0.99 Å, facing 1 N at 1.86 Å (O–H···N 177°)", "H5": "1 C at 1.08 Å"}, "lowest_mixture_of_other_formulas": [{"formula": "NH4HCO3", "space_group": "Pccn", "share_of_atoms": 0.405, "formation_energy_eV_per_atom": -0.965, "structure_is_from": "the Materials Project"}, {"formula": "C3H3O3N3", "space_group": "C2/c", "share_of_atoms": 0.27, "formation_energy_eV_per_atom": -0.711, "structure_is_from": "the Materials Project"}, {"formula": "SrCO3", "space_group": "Pnma", "share_of_atoms": 0.135, "formation_energy_eV_per_atom": -2.512, "structure_is_from": "the Materials Project"}, {"formula": "N2", "space_group": "P4_2/mnm", "share_of_atoms": 0.108, "formation_energy_eV_per_atom": -0.047, "structure_is_from": "the Materials Project"}, {"formula": "CO2", "space_group": "Pa-3", "share_of_atoms": 0.081, "formation_energy_eV_per_atom": -1.384, "structure_is_from": "the Materials Project"}], "energy_above_that_mixture_meV_per_atom": 471}, "measured": ["Measured at an unlisted temperature: a = 16.778 Å, b = 6.395 Å, c = 15.241 Å and β = 110.88° (Zeitschrift für Kristallographie - New Crystal Structures 224, 563, 2009; COD 8102514). The relaxed volume is 6.0% smaller. In the measured cell, the relaxed fractional coordinates put every atom but H within 0.09 Å of its measured place, and every H within 0.30 Å. A measured place of H is often rough, above all where it was found with X-rays, which hardly see H and put it too near the atom that it is bonded to.", "Measured: volume 10.32 Å³/atom (296 K, diffraction)."], "structure": {"cell": {"a": 16.761, "b": 6.14, "c": 14.972, "beta": 111.25}, "sites": [["Sr", "4e", 0, 0.1648, 0.25], ["C", "8f", 0.2034, 0.0231, 0.4473], ["C", "8f", 0.2034, 0.4345, 0.105], ["C", "8f", 0.22, 0.0356, 0.8166], ["O", "8f", 0.0385, 0.1692, 0.6635], ["O", "8f", 0.0652, 0.3303, 0.0297], ["O", "8f", 0.0805, 0.4773, 0.8387], ["O", "8f", 0.0868, 0.1356, 0.4791], ["O", "8f", 0.1174, 0.3382, 0.1856], ["O", "8f", 0.2033, 0.0544, 0.5985], ["N", "8f", 0.1234, 0.3647, 0.1058], ["N", "8f", 0.1602, 0.0225, 0.3518], ["N", "8f", 0.1619, 0.074, 0.5121], ["N", "8f", 0.2142, 0.4709, 0.0216], ["H", "8f", -0.0067, 0.2799, 0.6506], ["H", "8f", 0.047, 0.1507, 0.6033], ["H", "8f", 0.1038, 0.4096, 0.795], ["H", "8f", 0.1277, 0.4786, 0.9016], ["H", "8f", 0.207, 0.0558, 0.7412]], "relaxed_in": "r²SCAN+rVV10", "before_relaxation": {"source": "a measured one from the Crystallography Open Database", "space_group": "C2/c", "cell": {"a": 16.778, "b": 6.395, "c": 15.241, "beta": 110.88}, "sites": [["Sr", "4e", 0, 0.1663, 0.25], ["C", "8f", 0.2039, 0.0234, 0.4453], ["C", "8f", 0.204, 0.4353, 0.1064], ["C", "8f", 0.2214, 0.0341, 0.8181], ["O", "8f", 0.0365, 0.1572, 0.6647], ["O", "8f", 0.0657, 0.3338, 0.0334], ["O", "8f", 0.0795, 0.4876, 0.8393], ["O", "8f", 0.0873, 0.1346, 0.4771], ["O", "8f", 0.1175, 0.3369, 0.1852], ["O", "8f", 0.202, 0.0553, 0.594], ["N", "8f", 0.1237, 0.366, 0.1071], ["N", "8f", 0.1607, 0.0254, 0.3521], ["N", "8f", 0.1618, 0.0748, 0.5098], ["N", "8f", 0.2146, 0.4706, 0.0235], ["H", "8f", 0.0006, 0.2511, 0.6568], ["H", "8f", 0.0521, 0.1482, 0.6187], ["H", "8f", 0.1019, 0.4522, 0.8014], ["H", "8f", 0.1143, 0.4856, 0.8939], ["H", "8f", 0.2141, 0.0512, 0.7551]]}}, "notes_on_the_results": {"notes": ["DFT reaches this structure both by itself and after a learned potential has taken the relaxation's first steps. No distortion of lower symmetry was looked for, except any that an order of spins or orbitals brings, so the crystal may be unstable against one.", "Its volume ends 6% smaller than in the measured structure from which it began. The calculation leaves out thermal and zero-point expansion.", "The strongest bonds, judged by their lengths, form layers, and the shortest contact between those is N–H at 1.86 Å. Between atoms other than H it is O–N at 2.84 Å.", "No moments survive from a start with parallel spins.", "The band gap is indirect, from Γ to the zone-boundary point k = (1, 0, 0). The least direct gap lies at the zone-boundary point k = (1, 0, 0). Here k is in the reciprocal axes of the conventional cell."]}, "run_times": {"relaxation_and_ground_state": ["The learned potential PET-MAD, first guess at the structure, which DFT may not use (74 atoms): 86 s on 4 vCPUs (AMD EPYC).", "r²SCAN+rVV10 single point, 2 runs (74 atoms, spin-polarised): 15 s (16 k-points) and 21 s (25 k-points) on 16 vCPUs (AMD EPYC).", "r²SCAN+rVV10 relaxation, 3 runs (74 atoms): from 25 s (15 k-points, 11 steps) to 50 s (25 k-points, 14 steps) on 16 vCPUs (AMD EPYC), summing to 1.7 min.", "r²SCAN+rVV10 single point with band energies, 2 runs (74 atoms, 25 k-points): 18 s (bands at 12 k-points) and 38 s (bands at 52 k-points) on 16 vCPUs (AMD EPYC).", "Together these used 57 vCPU-minutes."]}}